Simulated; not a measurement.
{"formula": "Ag5CuF8", "space_group": "Cm", "property": "relaxed structure and formation energy", "method": {"name": "r²SCAN+U (U = 3 eV on Cu)", "program": "dft", "known_error": "On oxides, oxysalts and halides of mono- and divalent Cu in our tests, each left out of the fit of its elements' energies, it missed measured formation enthalpies by 0.02 eV per atom on average. Its competing phases and elements may have used any of our builds. Put on one zero, their energies agreed within 0.13 meV per atom in nine of ten, but about one magnetic run in fifty ended in another state."}, "notes": ["A learned potential took the relaxation's first steps, and DFT finished it. No distortion of lower symmetry was looked for, except any that an order of spins or orbitals brings, so the crystal may be unstable against one.", "The hull is built from a list of measured and predicted phases of these elements, in the same method. Most of those were relaxed by a learned potential and then loosely by DFT, which in a few left the potential's cell as it was.", "The energies of the metals with a U, and of O₂, F₂ and Cl₂, each have a shift that is fitted to measured formation enthalpies.", "A label such as Ag1 counts that element's sites, in the structure's order.", "The formation energy is relative to fcc Ag, Cu's fitted energy and F₂'s fitted energy.", "Its gap is called direct or indirect in the zone of the magnetic cell, which is twice as large as the crystal's primitive cell and folds its bands.", "r²SCAN+U can choose the wrong magnetic order, or give one to a crystal that really has none.", "Where Cu is beyond divalent, the gap and the moments can be false: r²SCAN with a U gave both to LaCuO₃, whose films are paramagnetic metals (Wang et al., arXiv:2504.07369, 2025).", "With a U, an order of the d orbitals can distort a crystal far more than it really does."], "caution": "Some of these results are doubtful; see the notes after them.", "structure": {"cell": {"a": 10.453, "b": 6.944, "c": 6.854, "beta": 129.51}, "sites": [["Ag", "2a", 0, 0, 0], ["Ag", "2a", 0.0139, 0, 0.5425], ["Ag", "2a", 0.3884, 0, 0.1572], ["Ag", "4b", 0.2614, 0.2569, 0.5432], ["Cu", "2a", 0.6335, 0, 0.9097], ["F", "2a", 0.3142, 0, 0.3817], ["F", "2a", 0.3694, 0, 0.8288], ["F", "2a", 0.6634, 0, 0.6604], ["F", "2a", 0.6954, 0, 0.2421], ["F", "4b", 0.1021, 0.2269, 0.8687], ["F", "4b", 0.4426, 0.3, 0.2093]], "relaxed_in": "r²SCAN+U (U = 3 eV on Cu)", "before_relaxation": {"source": "a calculated one from the Alexandria database", "space_group": "F-43m", "cell": {"a": 9.72}, "sites": [["Ag", "4a", 0, 0, 0], ["Ag", "16e", 0.6196, 0.6196, 0.6196], ["Cu", "4c", 0.25, 0.25, 0.25], ["F", "16e", 0.3655, 0.3655, 0.3655], ["F", "16e", 0.8652, 0.8652, 0.8652]]}}, "values": {"formation_energy_eV_per_atom": -1.336, "energy_above_hull_meV_per_atom": 36, "band_gap_eV": 0.54, "gap_is_direct": false, "least_direct_gap_eV": 0.61, "density_g_per_cm3": 6.53, "volume_Å3_per_atom": 13.71, "magnetic_order": "antiferromagnetic", "kind_of_order_is_decided_in_this_method": true, "net_moment_μB_per_formula_unit": 0.0, "dimensions_of_bonding": 3, "is_polar": true, "nearest_neighbours_Å": {"Cu–F": 1.91, "Ag–F": 2.12}, "neighbours": {"Ag1": "6 F at 2.33 to 2.72 Å and 2 Ag at 2.99 Å [AgF₆ octahedron, uneven bonds, angles 73 to 109°]", "Ag2": "6 F (5 at 2.35 to 2.57 and 1 at 2.89 Å) and 5 Ag (4 at 3.14 and 1 at 3.23 Å) [AgF₆ octahedron, uneven bonds, angles 72 to 106°]", "Ag3": "8 F (4 at 2.12 to 2.13 and 4 at 2.75 to 2.87 Å)", "Ag4": "6 F at 2.34 to 2.75 Å and 3 Ag (1 at 2.99 and 2 at 3.14 Å)", "Cu": "5 F (4 at 1.91 to 1.93 and 1 at 2.45 Å) [2 more F at 2.85 Å]", "F1 and F6": "4 Ag at 2.12 to 2.61 Å", "F2": "4 Ag (1 at 2.13, 2 at 2.34 and 1 at 2.89 Å) and 1 Cu at 2.45 Å", "F3 and F5": "1 Cu at 1.91 to 1.92 Å and 4 Ag (2 at 2.36 to 2.39 and 2 at 2.72 to 2.80 Å)", "F4": "1 Cu at 1.93 Å and 4 Ag (2 at 2.40, 1 at 2.57 and 1 at 2.87 Å)"}, "shortest_distances_of_other_pairs_Å": {"Ag–Cu": 3.47}, "lowest_mixture_of_other_formulas": [{"formula": "Ag3F4", "space_group": "I-42d", "share_of_atoms": 0.5, "formation_energy_eV_per_atom": -1.253, "structure_is_by_analogy": true}, {"formula": "Ag2CuF4", "space_group": "P2_1/c", "share_of_atoms": 0.5, "formation_energy_eV_per_atom": -1.491, "structure_is_from": "our own calculations"}], "energy_above_that_mixture_meV_per_atom": 36}, "notes_on_the_results": {"notes": ["The crystal's relaxation began in space group F-43m with 14 atoms in the primitive cell, and didn't keep that symmetry.", "Through its 6 to 8 F, each Ag shares faces with 1 to 4 Ag, edges with 0 to 6 Ag and 0 to 1 Cu, and corners with 3 to 12 Ag and 2 to 4 Cu. Through its 5 F, Cu shares edges with 3 Ag, and corners with 14 Ag.", "Another structure of this formula, one from Alexandria in space group I-4, lies 21 meV per atom below the crystal. That structure has a formation energy of −1.356 eV per atom and 13.0 Å³ per atom, and is listed with 14 atoms in its primitive cell. On its own mesh of k-points, that structure's gap is 0.4 eV in r²SCAN+U (a full calculation may find another magnetic order, and a gap that differs by about 1 eV).", "Occupations of the d shells' natural orbitals, out of 1 for each spin, with U = 3 eV on Cu: Cu, majority 1.00 × 2, 0.99 × 3 and minority 1.00 × 2, 0.99 × 2, 0.24.", "The electrons with a U may settle in several states, and this is the lowest that a search found in this cell. The orbitals with a U have less symmetry than the starting structure, and the atoms were free to follow.", "The crystal has moments on Ag, which has no U, and in our tests on such compounds the gap in r²SCAN+U was typically a third of HSE06's."]}, "run_times": {"relaxation_and_ground_state": ["The learned potential PET-MAD, first guess at the structure, which DFT may not use (14 atoms): 14 s on 4 vCPUs (AMD EPYC).", "r²SCAN+U single point, 2 runs (14 atoms, spin-polarised): 26 s (4×4×4 k-mesh) and 39 s (50 k-points) on 4 vCPUs (AMD EPYC).", "r²SCAN+U single point (28 atoms, 64 k-points, spin-polarised, light settings): 66 s on 16 vCPUs (AMD EPYC).", "r²SCAN+U search for the lowest filling of the orbitals, 3 runs (spin-polarised, light settings): from 40 s (28 atoms, 8 k-points) to 3.1 min (14 atoms, 16 k-points) on 4 vCPUs (AMD EPYC), summing to 6.4 min.", "r²SCAN+U single point, 14 runs: from 20 s (14 atoms, 105 k-points, light settings) to 65 s (14 atoms, 5×5×5 k-mesh, spin-polarised, light settings) on 4 vCPUs (AMD EPYC), summing to 8.6 min.", "r²SCAN+U single point, 20 runs (spin-polarised): from 13 s (14 atoms, 105 k-points, light settings) to 2.5 min (28 atoms, 64 k-points, light settings) on 16 vCPUs (AMD EPYC), summing to 13 min.", "r²SCAN+U relaxation, 4 runs (14 atoms, spin-polarised): from 20 s (6×6×6 k-mesh, 2 steps) to 2.2 min (243 k-points, 15 steps) on 16 vCPUs (AMD EPYC), summing to 3.8 min.", "r²SCAN+U single point with band energies, 2 runs (28 atoms, 96 k-points, spin-polarised): 1.8 min (bands at 74 k-points) and 2.9 min (bands at 196 k-points) on 16 vCPUs (AMD EPYC).", "Together these used 7.0 vCPU-hours."]}}